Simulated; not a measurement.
{"formula": "K2SnCl6", "space_group": "Fm-3m", "property": "refractive index and optical absorption", "method": {"name": "r²SCAN+rVV10 by independent particles, moved to HSE06's gap, without excitons, local fields, phonons or spin–orbit coupling", "program": "dft", "known_error": "In our tests on 54 crystals with direct gaps over 1.2 eV, it missed the refractive index measured below the gap by 3% on average, while Abbe numbers were about a quarter too high, and absorption near the edge was often only half the measured."}, "notes": ["The onsets share the error of HSE06's gap. In our tests on 31 oxides and halides of Zn, Cd, Ga, In, Ge, Sn or Sb, HSE06's gap was nearly always narrower than the measured one, by 0.55 eV on average.", "The remaining notes are on the crystal's structure and ground state.", "A real form can lie above another if it is made at high pressure or temperature. DFT can also misrank two forms, as r²SCAN puts rutile above anatase, and hcp Co above bcc.", "The gap of a halide in r²SCAN+rVV10 is typically 25 to 35% too narrow, by our tests."], "caution": "The crystal's structure or ground state is in some doubt; see the notes after the results.", "values": {"refractive_index_at_long_wavelengths": 1.74, "electronic_permittivity": 3.01, "refractive_index_at_589_nm": 1.77, "abbe_number": 35, "onset_of_direct_absorption_at_1_per_μm_eV": 4.27, "onset_above_band_gap_eV": 0.55, "onset_of_direct_absorption_at_10_per_μm_eV": 5.05, "direct_absorption_at_589_nm_per_μm": 0, "efficiency_of_an_ideal_solar_cell_0.5_μm_thick_by_direct_absorption_percent": 0.0}, "measured": ["The measured refractive index is 1.653, on a powder (Swanson et al., NBS Circular 539, 1956).", "An index that is measured with visible or near-infrared light lies above its long-wavelength limit, and the more so the nearer the light is to the gap.", "Measured: refractive index 1.657 (single crystal, at 589 nm, 298 K).", "Measured: refractive index 1.6517 (single crystal, at 656.3 nm).", "Measured: refractive index 1.6574 (I1_1 type, at 589 nm)."], "structure": {"cell": {"a": 9.882}, "sites": [["K", "8c", 0.25, 0.25, 0.25], ["Sn", "4a", 0, 0, 0], ["Cl", "24e", 0.2465, 0, 0]], "relaxed_in": "r²SCAN+rVV10", "starting_structure": "a measured one from the Crystallography Open Database"}, "ground_state": {"method": "r²SCAN+rVV10", "program": "dft", "energy_above_hull_meV_per_atom": 6, "magnetic_order": "none"}, "notes_on_the_results": {"notes": ["Every transition is moved up by 0.86 eV, which makes the least direct gap 3.72 eV, as in HSE06. That is also its band gap.", "The transition across r²SCAN+rVV10's least direct gap, at Γ, is forbidden or nearly so: its Kane energy 2|p|²/m is under 0.01 eV. The first transition at that point whose mean Kane energy is 1 eV or more lies 0.54 eV higher.", "Direct absorption that is under 1 per μm, but can still matter in a thick piece, begins at the least direct gap of 3.72 eV.", "Up to 11 eV, the mean ε₂, smoothed by 0.1 eV, has peaks of 1.0 at 5.3 eV, 3.7 at 8.1 eV and 5.5 at 10.7 eV.", "The remaining notes are on the crystal's structure and ground state.", "The crystal lies 6 meV per atom above another structure of this formula, one from the Materials Project in space group P2_1/c."]}, "run_times": {"this_property": ["HSE06 single point (9 atoms, 4×4×4 k-mesh): 10 s on 16 vCPUs (AMD EPYC).", "r²SCAN+rVV10 single point with independent-particle optics (9 atoms, 4×4×4 k-mesh, 81 bands, k·p interpolation between the k-points): 31 s on 4 vCPUs (AMD EPYC).", "r²SCAN+rVV10 single point with independent-particle optics (9 atoms, 4×4×4 k-mesh, 1 k-point for the optics, 20 empty bands): 16 s on 4 vCPUs (AMD EPYC).", "Together these used 5.8 vCPU-minutes."]}}